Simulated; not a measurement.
{"formula": "TlPuVO6", "space_group": "C2", "property": "lattice thermal conductivity", "of": {"temperature_K": 600}, "method": {"name": "the phonons' Boltzmann equation by relaxation times, with three-phonon and isotope scattering but none by spins, and wave-like tunnelling between branches, on forces from r²SCAN", "program": "The DFT code and phono3py 4.13, with our own scripts for the force constants", "known_error": "In our tests near 300 K, some in PBEsol, crystals that were too anharmonic for this method or had imaginary modes came out at 0.3 to 4 times the measured value."}, "notes": ["The crystal is taken as perfectly ordered, and any mixing of its elements on one kind of site, as in a solid solution, would usually lower the conductivity, and greatly if their masses differ widely.", "The forces are those of the ferromagnetic state that was calculated, at 0 K. Heat that the spins carry is left out, and so is their scattering of phonons. That scattering would lower the lattice's part, above all where the spins are disordered. In our test at 300 K, MnF₂, MnO and MnTe, and NiO and Fe₂O₃ with a U, came out at 0.7 to 1.4 times their measured conductivities, but Cr₂O₃ at 3.4 times.", "An element's sites are numbered in the order in which the structure lists them.", "Pu is taken as one isotope, and the defects that radioactive decay leaves in a real crystal, which lower its conductivity, are left out.", "Wavevectors q are in the reciprocal axes of the conventional cell.", "The vibrations are calculated without spin–orbit coupling, which can shift them with such heavy atoms.", "We haven't tested the vibrations of any compound of Np, Pu, Am or Cm against measurement.", "The remaining notes are on the crystal's structure and ground state.", "A partly filled 5f shell has several states in r²SCAN, and a calculation can end in one that is up to 0.1 eV per atom above the lowest, with another gap and another ranking of the magnetic orders.", "r²SCAN puts the filled 5f levels of plutonium too high and the empty ones too low, so the real gap may be much wider than r²SCAN's, as it was by 1.5 to 2 eV in our tests of three dioxides.", "r²SCAN can choose the wrong magnetic order, or give one to a crystal that really has none."], "caution": "Some of these results are doubtful; see the notes after them.", "values": {"conductivity_W_per_m_K": null}, "structure": {"cell": {"a": 5.014, "b": 11.19, "c": 5.894, "beta": 95.98}, "sites": [["Tl", "2a", 0, 0, 0], ["Pu", "2b", 0, 0.7162, 0.5], ["V", "2b", 0, 0.4383, 0.5], ["O", "4c", 0.1413, 0.5387, 0.3325], ["O", "4c", 0.2486, 0.7175, 0.7338], ["O", "4c", 0.248, 0.8565, 0.3473]], "relaxed_in": "r²SCAN", "starting_structure": "a calculated one from the Alexandria database"}, "ground_state": {"method": "r²SCAN", "program": "dft", "energy_above_hull_meV_per_atom": 38, "magnetic_order": "ferromagnetic", "kind_of_order_is_decided_in_this_method": false}, "notes_on_the_results": {"notes": ["The conductivity isn't settled, since the fitted force constants give imaginary phonons, among them one of 10i cm⁻¹ at q = (6/11, 0, −6/11) (in the Brillouin zone of C2), with 54% of its kinetic energy on Pu, 26% on O (12% on O2) and 12% on Tl, which may be the fit's error or a real instability.", "With the imaginary modes simply left out, phono3py gives 0.53 W/(m K) at 600 K, as a mean over directions, with principal values from 0.38 to 0.69. That is by relaxation times and tunnelling, and without four-phonon scattering. It may be far off, and counts as no value. In our test in DFT, five real crystals with modes of up to 110i cm⁻¹ came out at 0.3 to 1.9 times their measured conductivities.", "Its harmonic spectrum, by frozen waves, leaves it unsettled whether any mode is imaginary.", "The remaining notes are on the crystal's structure and ground state.", "The ground state's moments on plutonium are the spins alone, without the orbital moments that spin–orbit coupling brings. The real moments on plutonium, and their order, may be quite different, or they may vanish.", "The magnetic order is undecided, since the lowest states are too close to rank with confidence."]}, "run_times": {"this_property": ["Drawing of randomly displaced supercells: 1 s on 4 vCPUs (AMD EPYC).", "r²SCAN single point, 162 runs (spin-polarised): from 25 s (27 atoms, 12 k-points) to 12 min (45 atoms, 12 k-points) on 16 vCPUs, summing to 4.4 h.", "PBEsol+U single point, 4 runs (9 atoms, spin-polarised): from 6 s (36 k-points, light settings) to 15 s (60 k-points) on 4 vCPUs (AMD EPYC), summing to 35 s.", "PBEsol+U search for the lowest filling of the orbitals, 2 runs (9 atoms, 3×3×3 k-mesh, spin-polarised, light settings): 5 to 13 s each on 4 vCPUs (AMD EPYC).", "PBEsol+U relaxation (9 atoms, 60 k-points, spin-polarised, 12 steps): 2.4 min on 4 vCPUs (AMD EPYC).", "PBEsol+U relaxation (9 atoms, 240 k-points, spin-polarised, 2 steps): 23 s on 16 vCPUs (AMD EPYC).", "PBEsol+U single point with band energies (9 atoms, 240 k-points, bands at 127 k-points, spin-polarised): 14 s on 16 vCPUs (AMD EPYC).", "PBEsol+U single point with band energies (9 atoms, 240 k-points, bands at 33 k-points, spin-polarised): 31 s on 4 vCPUs (AMD EPYC).", "PBEsol+U DFPT permittivity and Born charges with their ground state (9 atoms, 96 k-points, 384-point k-mesh for the field's response in a reduced basis, 640-point k-mesh for the sum of the electric susceptibility, spin-polarised): 4.3 min on 16 vCPUs (Intel Xeon).", "phono3py, harmonic phonons, after a fit of force constants to given forces (9 atoms, 1,210 q-points): 1.8 min on 16 vCPUs (AMD EPYC).", "phono3py, phonon Boltzmann transport by relaxation times with three-phonon scattering, after a fit of force constants to given forces (9 atoms, 1,210 q-points): 5.0 min on 16 vCPUs (AMD EPYC).", "Together these used 74 vCPU-hours."]}}